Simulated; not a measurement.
{"formula": "BaTiO3", "space_group": "R3m", "property": "barrier to an ion's migration", "of": {"ion": "Ba", "charge": 2, "mechanism": "vacancy", "path": "the easiest"}, "method": {"name": "HSE06 in a supercell, on paths from nudged elastic bands in the learned potential PET-MAD", "program": "The DFT code, with UPET 0.3.1 and ASE 3.30 for the paths"}, "notes": ["The barrier is the least energy, above the lowest form of one isolated vacancy, at which the hops that were found join into an endless path. The energy to make the vacancy, its binding to other defects, and zero-point motion are left out.", "The supercell has 45 atoms and repeats every 9.0 Å, with the crystal's lattice held. The vacancy is made by removing Ba²⁺, against a uniform background charge, so no polaron goes with it. The lattice is r²SCAN's, and HSE06's own could give another barrier. The potential has no notion of charge, so its own energies may be those of another charge.", "The potential's own values and the size corrections come from structures that the learned potential PET-MAD relaxed and DFT didn't. The potential was trained on r²SCAN, and has no notion of charge.", "Each energy has its own size correction, for the strain between the defect and its periodic copies, which the potential finds in a cell of 315 atoms. By a sum over point charges, the charge's interaction with its copies makes the barrier too high by about 1.7 eV divided by the static permittivity, which wasn't calculated.", "HSE06 samples the supercell's whole zone with one special k-point.", "Fixed settings of the search for hops, unless a run says otherwise: BFGS relaxes the defect's forms to 0.015 eV/Å or for 150 steps, whichever comes first. A band starts with 5 to 9 images between its ends, and has springs of 1 eV/Å² and the improved tangent. FIRE moves it to 0.3 eV/Å or for 25 steps, and then, with its top image climbing and looser limits for the others, to 0.04 eV/Å or for 80 steps. A band that passes a resting place is split there. A top image that hasn't settled is then moved on its own, by BFGS. A hop is given up if its ends relax to other places, if over 0.12 eV/Å is left on its top image, or if an atom jumps over 2.2 Å between images. In a larger cell BFGS relaxes each form and saddle to 0.01 eV/Å or for 110 steps, with a saddle kept from moving along its band. Any band still running 120 minutes into the search is stopped, and so is any relaxation at 180 minutes.", "Fixed settings of DFT's correction of a hop: it takes up to 10 quasi-Newton steps, which start from the potential's force constants and move no atom over 0.2 Å. They end once the next is predicted to change the energy by under 0.02 eV, or 0.06 after the last that is allowed, and that change is added. A saddle whose first forces reach 0.15 eV/Å (rms) is also tested by a step off it, if any step is left. HSE06 takes its own such steps after the semilocal functional's, from that one's geometry and force constants wherever it has settled the cell.", "The remaining notes are on the crystal's structure and ground state.", "The gap in r²SCAN is typically 20 to 30% too narrow, by our tests."], "caution": "Some of these results are doubtful; see the notes after them.", "structure": {"cell": {"a": 5.68, "c": 6.994}, "sites": [["Ba", "3a", 0, 0, 0], ["Ti", "3a", 0, 0, 0.4866], ["O", "9b", 0.1635, 0.8365, 0.3496]], "relaxed_in": "r²SCAN", "starting_structure": "a measured one from the Crystallography Open Database"}, "values": {"barrier_eV": 4.08, "path_crosses_the_crystal": "in all three directions", "hops_calculated_in_DFT": [{"between": "two Ba sites", "length_Å": 4.02, "direction": "along ⟨−1 1 1⟩", "saddle_above_the_lowest_form_eV": 4.08}], "neighbours_of_the_moving_ion": {"at_the_limiting_saddle": "4 O at 2.34 to 2.45 Å and 4 Ti at 2.99 to 3.19 Å", "nearest_other_atom_there": "O at 3.21 Å", "nearest_O_there_had_they_not_moved": "1.82 to 2.22 Å", "nearest_O_when_it_is_on_its_lattice_site": "12 at 2.78 to 2.93 Å"}, "size_correction_in_the_barrier_eV": -0.37, "by_the_learned_potential_alone": {"barrier_eV": 4.63, "energies_along_the_limiting_hop_without_size_correction_eV": [0.0, 0.64, 2.18, 4.0, 5.0, 4.11, 2.24, 0.66, 0.0], "limiting_hop_bows_by_Å": 0.1}}, "ground_state": {"method": "r²SCAN", "program": "dft", "energy_above_hull_meV_per_atom": 0, "magnetic_order": "none"}, "notes_on_the_results": {"notes": ["For comparison, r²SCAN by the DFT code puts the limiting saddle 4.37 eV above the same form of the vacancy, with the same correction for the cell's size, where HSE06 has 4.08.", "On the vacancy as r²SCAN had relaxed it, HSE06 found forces of 0.17 eV/Å (rms), and took 1 step, which moved atoms by up to 0.02 Å. On the saddle as r²SCAN had relaxed it, HSE06 found forces of 0.20 eV/Å (rms), and took 1 step, which moved atoms by up to 0.03 Å.", "The potential's own barrier is rough, as any over 3 eV is, since a potential learns few cells that are so squeezed.", "In the supercell the potential has 5.00 eV for the saddle that limits its own easiest path, and on the same structures, with no atom moved, a second potential, PET-OMat, has 4.83 eV.", "The search follows a limited number of forms and hops, and can miss a lower path. Of 3 candidate hops, 1 was followed to a saddle."]}, "run_times": {"this_property": ["HSE06 single point, 6 runs: from 7 s (5 atoms, 108 k-points) to 54 s (44 atoms, 1 k-point, charged cell) on 16 vCPUs (AMD EPYC), summing to 3.8 min.", "r²SCAN single point, 5 runs: from 2 s (5 atoms, 108 k-points) to 17 s (44 atoms, 1 k-point, charged cell) on 4 vCPUs (AMD EPYC), summing to 62 s.", "The learned potential PET-MAD, relaxations and nudged elastic bands for a vacancy's hops (44 atoms, at least 1 path, minima and saddles relaxed again with 314 atoms): 93 s on 16 vCPUs (Intel Xeon).", "The learned potential PET-MAD, finite-difference Hessian to precondition DFT's steps, 2 runs (44 atoms): 26 s each on 4 vCPUs (Intel Xeon).", "Together these used 93 vCPU-minutes."]}}